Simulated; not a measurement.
{"formula": "RaPtH6", "space_group": "R-3m", "property": "refractive index and optical absorption", "method": {"name": "r²SCAN by independent particles, moved to HSE06's gap, without excitons, local fields, phonons or spin–orbit coupling", "program": "dft", "known_error": "In our tests on 54 crystals with direct gaps over 1.2 eV, it missed the refractive index measured below the gap by 3% on average, while Abbe numbers were about a quarter too high, and absorption near the edge was often only half the measured."}, "notes": ["The onsets share the error of HSE06's gap. In our tests on nine compounds of Pd, Pt or Ir without moments, none an oxide, fluoride or chloride, HSE06 missed the measured gap by 0.3 eV on average, either way.", "Coordinates of k are in the reciprocal axes of the conventional cell.", "The remaining notes are on the crystal's structure and ground state.", "Nearly all the compounds of Ra from which the hull is built are copies of like elements' compounds, so a missing competing phase is likelier than usual.", "The gap in r²SCAN is typically 20 to 30% too narrow, by our tests.", "With spin–orbit coupling a gap in r²SCAN is usually too narrow, so it needn't be nearer the real one than the gap without."], "caution": "Some of these results are doubtful; see the notes after them.", "values": {"refractive_index_at_long_wavelengths": 2.01, "electronic_permittivity": 4.06, "refractive_index_at_589_nm": 2.08, "birefringence_at_long_wavelengths": 0.0, "birefringence_at_589_nm": 0.0, "abbe_number": 22, "onset_of_direct_absorption_at_1_per_μm_eV": 4.26, "onset_above_band_gap_eV": 0.06, "onset_of_direct_absorption_at_10_per_μm_eV": 4.39, "direct_absorption_at_589_nm_per_μm": 0, "efficiency_of_an_ideal_solar_cell_0.5_μm_thick_by_direct_absorption_percent": 0.0}, "structure": {"cell": {"a": 5.232, "c": 13.031}, "sites": [["Ra", "3a", 0, 0, 0], ["Pt", "3b", 0, 0, 0.5], ["H", "18h", 0.1498, 0.8502, 0.4302]], "relaxed_in": "r²SCAN", "starting_structure": "a guess, made by putting other elements into another crystal's structure, with its cell estimated from like compounds, by learned potentials and a fit to DFT's volumes"}, "ground_state": {"method": "r²SCAN", "program": "dft", "energy_above_hull_meV_per_atom": 0, "magnetic_order": "none"}, "notes_on_the_results": {"notes": ["Every transition is moved up by 0.59 eV, which makes the least direct gap 4.26 eV, as in HSE06. The band gap in HSE06 is 4.20 eV, and without phonons nothing is absorbed between the two.", "The transition across r²SCAN's least direct gap, at the zone-boundary point k = (0, 0.5, 1), is allowed: its Kane energy 2|p|²/m is 3.79 eV, as a mean over polarisations (3.4 across c and 4.7 along c).", "Up to 11 eV, the mean ε₂, smoothed by 0.1 eV, has peaks of 4.5 at 5.8 eV, 3.6 at 7.0 eV and 5.0 at 8.7 eV.", "Spin–orbit coupling, which is left out, narrows the least direct gap by 0.10 eV, and may move the onsets by as much."]}, "run_times": {"this_property": ["HSE06 single point (8 atoms, 4×4×4 k-mesh): 6 s on 16 vCPUs (Intel Xeon).", "r²SCAN single point with independent-particle optics, 2 runs (8 atoms, 196 k-points): 10 s (1 k-point for the optics, 25 empty bands) and 1.9 min (34 empty bands, k·p interpolation between the k-points) on 4 vCPUs (Intel Xeon).", "Together these used 9.8 vCPU-minutes."]}}